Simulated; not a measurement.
{"material": "amorphous Ta₃₁Hf₂₈Ti₂₁Ge₂₀ oxide", "nominal_atomic_percent": {"Ge": 6.34, "Hf": 8.87, "O": 68.3, "Ta": 9.83, "Ti": 6.66}, "how_its_cells_were_made": "The learned potential PET-MAD-S 1.6 cooled 6 melts of about 102 atoms (starting temperature 3900 to 4400 K) at 86 to 97 K/ps, with its pressure corrected to DFT's, to 45% of their starting temperature, and then to 300 K in a few ps. VASP, in r²SCAN+rVV10 without spin, then relaxed each glass's atoms and volume at 0 K. Springs kept the hot anions from pairing. So fast a quench leaves more disorder than a real glass has, and the composition may really crystallise or unmix.", "cell": "Number 4 of 6. One cell's values scatter about the glass's.", "atoms_in_the_cell": {"Ge": 6, "Hf": 9, "O": 69, "Ta": 10, "Ti": 7}, "structure": {"method": "A learned potential's quench, last relaxed in r²SCAN+rVV10 by our DFT code.", "cubic_cell_side_angstrom": 10.757, "positions_angstrom": {"Ge": [[6.45, 4.76, 9.68], [8.92, 0.11, 8.86], [8.56, 3.2, 7.63], [4.36, 5.48, 3.07], [7.42, 6.34, 2.45], [10.55, 10.44, 6.23]], "Hf": [[3.36, 5.19, 10.45], [0.93, 2.96, 5.52], [7.06, 0.84, 5.97], [4.2, 4.47, 6.64], [2.3, 0.11, 1.17], [4.67, 2.18, 0.53], [10.17, 0.97, 3.19], [4.15, 2.16, 4.02], [3.4, 0.51, 6.67]], "O": [[8.67, 1.98, 2.01], [1.44, 7.61, 4.78], [10.71, 4.98, 5.12], [1.32, 10.17, 7.03], [1.38, 5.44, 10.31], [2.99, 7.04, 0.68], [3.01, 6.63, 6.77], [5.79, 5.87, 2.14], [7.45, 3.58, 10.57], [2.11, 2.92, 3.84], [3.64, 9.06, 5.95], [3.39, 1.68, 2.11], [7.13, 2.28, 7.38], [3.35, 4.66, 1.86], [2.23, 4.48, 5.98], [8.53, 5.76, 1.26], [10.23, 6.66, 10.19], [10.19, 2.86, 3.92], [2.51, 9.6, 2.74], [8.07, 4.72, 6.36], [6.99, 9.56, 5.54], [0.82, 1.44, 1.79], [1.9, 1.94, 7.05], [4.43, 4.24, 4.28], [0.36, 0.8, 4.98], [6.08, 4.84, 7.98], [6.18, 1.29, 10.24], [3.4, 9.88, 8.36], [4.3, 2.52, 6.09], [0.6, 4.41, 2.16], [5.73, 7.73, 7.58], [7.57, 2.63, 4.61], [5.07, 4.07, 10.53], [9.05, 0.32, 6.97], [5.31, 8.97, 9.74], [10.13, 3.77, 0.09], [4.08, 6.55, 9.18], [7.67, 8.06, 2.76], [9.96, 9.05, 5.35], [3.17, 0.55, 4.73], [3.3, 4.14, 8.49], [8.05, 5.24, 3.66], [9.78, 2.92, 6.4], [5.74, 2.49, 2.27], [6.92, 10.63, 1.99], [4.0, 0.22, 0.14], [9.14, 1.94, 8.99], [1.2, 9.43, 0.24], [8.13, 8.5, 0.03], [7.95, 7.25, 5.27], [0.29, 6.28, 7.44], [8.4, 0.34, 4.27], [8.1, 7.25, 8.05], [0.72, 3.62, 8.54], [1.58, 0.83, 9.72], [0.38, 7.05, 1.75], [9.63, 9.81, 2.55], [10.27, 9.77, 8.83], [5.43, 0.24, 7.18], [7.32, 10.1, 8.75], [3.95, 1.6, 8.74], [8.83, 4.59, 8.69], [1.89, 8.03, 8.99], [2.68, 3.04, 0.07], [5.78, 0.92, 4.35], [3.89, 7.09, 3.64], [6.61, 6.4, 10.22], [8.94, 0.37, 0.0], [5.44, 5.87, 5.78]], "Ta": [[2.93, 8.56, 4.27], [6.99, 8.05, 9.34], [8.3, 8.98, 4.43], [3.77, 7.88, 7.94], [1.33, 7.51, 0.13], [7.0, 6.38, 6.63], [10.63, 5.22, 8.92], [8.85, 2.47, 0.15], [8.88, 4.01, 4.74], [5.24, 0.07, 9.15]], "Ti": [[7.0, 1.41, 3.02], [1.88, 3.22, 2.02], [8.34, 9.79, 1.25], [1.24, 6.08, 5.9], [10.31, 5.57, 1.13], [2.31, 2.54, 8.86], [1.35, 9.93, 8.97]]}}, "density": {"method": "The volume that VASP's r²SCAN+rVV10 gave after the learned potential's quench.", "known_error": "It was 4% from the measured density (root mean square) in 45 oxide glasses and dense films.", "g_per_cm3": 7.06}, "thermal_conductivity": {"method": "Calculated by the harmonic theory of Allen and Feldman, in r²SCAN+rVV10 without spin, by our plane-wave PAW DFT code. That relaxed the cell's atoms again at its volume, to 0.003 eV/Å, and found its force constants by perturbation theory, at 500 eV and Γ. They were interpolated to 4×4×4 wavevectors, with the long-ranged forces of the Born charges. A mode's diffusivity sums its couplings to the others by the heat flux, and we gave that sum's delta function a Gaussian's standard deviation of 1.2 meV, which is four spacings of the lower half of the modes. The modes have Bose–Einstein statistics, and the structure is frozen at every temperature. Anharmonicity, the long free paths of sound waves, any electrons' heat and a film's interfaces are left out.", "known_error": "It usually reads low, and it failed its check on films. For about 55 bulk oxide glasses at room temperature, it gave a median 0.8 of the measured value, and 0.65 to 1.1 for eight in ten. About a quarter of those were measured as diffusivities, which we multiplied by our own heat capacities. For 19 oxide and nitride films the median was 0.8 too, but that range was 0.5 to 1.6, and it predicted the changes between one laboratory's films no better than assuming none. In–Zn and In–Ga–Zn oxides read 0.45 to 0.75, and no oxide of Hf or Zr could be checked. Other temperatures are nearly unchecked, and the cold values can be much lower still, as Si₃N₄'s was at 100 K.", "cautions": ["Some of these results are doubtful; see the notes after them."], "at_300_k_w_per_m_k": 0.765, "along_x_y_and_z_at_300_k_w_per_m_k": [0.696, 0.857, 0.742], "by_temperature_w_per_m_k": {"100 K": 0.37, "150 K": 0.514, "200 K": 0.623, "250 K": 0.704, "300 K": 0.765, "400 K": 0.844, "500 K": 0.89, "600 K": 0.918}, "notes_on_the_results": {"cautions": ["In this cell, some interpolated modes away from Γ are imaginary, and are left out."]}}, "dielectric_response": {"method": "Perturbation theory in r²SCAN+rVV10 by our DFT code, on a shifted 2×2×2 mesh, with the ions' part from the harmonic modes at Γ. One soft mode can dominate that part in a cell.", "known_error": "These weren't themselves checked against measurements. In 356 oxide cells both constants were a median 2% above those of a method in VASP, whose static constant erred by about 25% against measured oxides. That one was 1.6 to 1.8 times too high for five of nine films with much La or Zr, and only 0.4 to 0.6 of the four highest measured constants, those of Nb₂O₅, SrTa₂O₆, LaLuO₃ and a bismuth borate.", "electronic_dielectric_constant": 4.4, "static_dielectric_constant": 19.9, "mean_born_charges_e": {"Ge": 4.1, "Hf": 5.16, "O": -2.38, "Ta": 5.83, "Ti": 4.98}}, "run_times": ["r²SCAN+rVV10 relaxation, perturbation theory with a field and Allen–Feldman sums in our DFT code (101 atoms): 646 s on 16 vCPUs (AMD EPYC)."]}